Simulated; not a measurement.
{"formula": "Rb4AgZn3F12", "space_group": "Im-3m", "property": "magnetic ground state among collinear orders", "method": {"name": "r²SCAN", "program": "dft", "known_error": "On oxides and halides that come out as metals without a U in our tests, it told rightly whether a magnet has a net moment or is an antiferromagnet in 25 of 44, and gave moments to 32 of 38 that have no magnetic order. Its competing phases and elements may have used any of our builds. Put on one zero, their energies agreed within 0.13 meV per atom in nine of ten, but about one magnetic run in fifty ended in another state."}, "notes": ["The moments are spins alone, and a site's is that within a sphere whose radius is about 0.4 of its atom's shortest bond.", "A label such as F2 counts that element's sites, in the structure's order.", "Without a U, r²SCAN can turn an insulating oxide or halide with moments into a metal.", "r²SCAN can give a metal moments that are too large, or that the real one lacks, and can choose the wrong order."], "caution": "Some of these results are doubtful; see the notes after them.", "values": {"magnetic_order": "ferromagnetic", "kind_of_order_is_decided_in_this_method": false, "net_moment_μB_per_formula_unit": 1.0, "magnetisation_T": 0.04, "site_moments_μB": {"Ag": 0.48, "Zn": 0.03, "F2": 0.06}, "spin_polarisation_at_fermi_level_percent": -100, "whole_band_gap_of_the_insulating_spin_eV": 4.18, "list_of_orders": [{"order": "parallel spins", "energy_meV_per_magnetic_atom": 0}, {"order": "spins opposed in all of the Ag–Ag pairs at 7.23 Å", "energy_meV_per_magnetic_atom": 7.2}, {"order": "spins opposed in 1/4 of the Ag–Ag pairs at 7.23 Å", "energy_meV_per_magnetic_atom": 11.2}, {"order": "spins opposed in half of the Ag–Ag pairs at 7.23 Å", "energy_meV_per_magnetic_atom": 23}]}, "structure": {"cell": {"a": 8.35}, "sites": [["Rb", "8c", 0.25, 0.25, 0.25], ["Ag", "2a", 0, 0, 0], ["Zn", "6b", 0, 0.5, 0.5], ["F", "12d", 0.25, 0, 0.5], ["F", "12e", 0.2659, 0, 0]], "relaxed_in": "r²SCAN", "starting_structure": "a calculated one from the Alexandria database"}, "ground_state": {"method": "r²SCAN", "program": "dft", "energy_above_hull_meV_per_atom": 19}, "notes_on_the_results": {"notes": ["By their coarse meshes of k-points, the list's energies can be several meV off.", "The polarisation is averaged over about 0.1 eV, and is negative since it favours the minority spin.", "The magnetic order is undecided, since the lowest states are too close to rank with confidence. One of them has opposed spins and no net moment, and the values are for another.", "This is the lowest state found from nine collinear starts. The list's distances and energies, per Ag, are from rougher runs with fewer k-points, on the structure relaxed from parallel spins. With the full k-points, and relaxed only where that promised a gain, the best other state lies 1.5 meV per Ag higher. The list leaves out the state without moments, which lies at +86.", "The Ag ions lie on a symmetry axis and, by a rough count from the net moment, may have their d level partly filled. Uniform strains that split it led to no clearly lower state, but no run started from a Jahn–Teller distortion that alternates from ion to ion. So r²SCAN could have missed a gap that needs such a distortion, or an order of the orbitals or charges.", "The ground state's Fermi level lies about 0.3 eV below a gap of about 3.6 eV, with 1 hole between them for every 20 atoms. A functional without exact exchange, or a high symmetry, can spread out a carrier that the real crystal traps. It is a half-metal, with its gap in the majority spin."]}}